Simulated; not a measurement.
{"formula": "AgBi2O3F", "space_group": "P2_1/m", "property": "Bader charges", "method": {"name": "r²SCAN+rVV10, with Bader's analysis of the density", "program": "our DFT code", "known_error": "In our tests on over 100 crystals, our DFT code's and VASP's mean charges of an element differed by 0.01 e in the median, and by about 0.3 e at most, in perchlorates, where our DFT code's match a calculation with all the electrons."}, "notes": ["A Bader charge is not an oxidation state: in a salt it's usually smaller, and in an alloy it also counts how the atoms share the space.", "Our own script averages the atoms' charges, and gives any maximum of the density on a bond between two like atoms of a non-metal or metalloid to those atoms.", "The values leave out spin–orbit coupling.", "The remaining notes are on the crystal's structure and ground state.", "r²SCAN+rVV10 puts Cu's and Ag's filled d levels too high, so such a compound's gap is typically 0.8 to 1.5 eV too narrow, and can close.", "With spin–orbit coupling a gap in r²SCAN+rVV10 is usually too narrow, so it needn't be nearer the real one than the gap without."], "values": {"mean_charges_e": {"Ag": 0.57, "Bi": 1.94, "O": -1.21, "F": -0.82}, "mean_basin_volumes_Å3": {"Ag": 20.5, "Bi": 18.6, "O": 13.8, "F": 13.1}}, "structure": {"cell": {"a": 7.61, "b": 3.542, "c": 8.478, "beta": 100.89}, "sites": [["Ag", "2e", 0.0587, 0.25, 0.3776], ["Bi", "2e", 0.1947, 0.25, 0.9851], ["Bi", "2e", 0.5783, 0.25, 0.3243], ["O", "2e", 0.3146, 0.25, 0.5308], ["O", "2e", 0.8053, 0.25, 0.2111], ["O", "2e", 0.9161, 0.25, 0.8816], ["F", "2e", 0.5188, 0.25, 0.8729]], "relaxed_in": "r²SCAN+rVV10", "starting_structure": "a calculated one from the Open Quantum Materials Database"}, "ground_state": {"method": "r²SCAN+rVV10", "program": "our DFT code", "energy_above_hull_meV_per_atom": 50, "magnetic_order": "none"}, "run_times": {"this_property": ["Our DFT code, r²SCAN+rVV10 single point with Bader charges (14 atoms, 180 k-points): 13 s on 16 vCPUs (AMD EPYC)."]}}